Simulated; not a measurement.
{"material": "amorphous Al₀.₈Zn₀.₂O₁.₄ on monolayer WS₂", "family": "amorphous insulators on monolayer channels", "design": {"channel": "WS2", "host": "Al", "guest": "Zn", "share": 0.2, "nitrogen": 0}, "what": "one periodic stack of amorphous Al₀.₈Zn₀.₂O₁.₄ and monolayer WS₂, with two interfaces", "formula": "Al48W12Zn12H8O88S24", "method": "A stack is periodic, with one perfect trigonal prismatic sheet of 12 formula units between the two faces of a film of the insulator. The film was melted and quenched alone by the learned potential PET-MAD, with every mass set to 25 u, and four hydrogens on each face, which extra anions balance (two H₂O in an oxide). Restraints kept it within 21 Å, the anions apart, and each hydrogen on an anion near its face. That potential, with D3's dispersion, laid the sheet on the film and set the stack's height. Then r²SCAN+rVV10 relaxed its atoms for up to about eight steps at Γ, and r²SCAN at one other k-point lined up the sheet and the film's middle by the potentials at their atoms. The insulator's edges are medians over 6 cells of the glass alone, which PET-MAD quenched and r²SCAN relaxed. They are from PBE0 with 1/ε∞ of exact exchange, in one snapshot of PET-MAD's zero-point and 300 K vibrations. The sheet is cut from the 2H crystal, as r²SCAN+rVV10 relaxes that. Its edges are the free sheet's in HSE06, each moved as spin–orbit coupling moves r²SCAN's. The code is our DFT code, but for the crystal, the spin–orbit shifts and the glass's ε∞, which are VASP's.", "check_against_measurements": {"summary": "This method failed its check, against 20 barriers for holes by photoemission on MoS₂ and WS₂ of one or more layers. A change of insulator was 1.31 eV off (root mean square), where 0.5 was allowed and predicting no change gives 1.28. The values were 1.0 eV off, and the worst, one each of TiO₂ and ZnO, 2.5 eV. Three changes of channel on silica were 0.95 eV off, against 0.57. Six conduction edges by internal photoemission were from 0.4 eV too low to 1.4 eV too high. These figures are from before hydrogen was tethered to the anions in the melt. The channel's gap, which the barrier for electrons subtracts, is unchecked, as are the density, the permittivity and the bonds.", "properties": {}}, "caveats": ["The barriers rest on the dipoles of the film's faces, which the potential and the assumed amount of hydrogen set, and the standard errors leave that out. The potential feels no long-range field, and nothing keeps a film unpolarised. So a stack's barriers are for the film's middle, between faces whose own can differ by 2 eV. An insulator that is grown on a sheet may meet it quite differently, and its screening of the sheet's gap isn't included.", "A stack has a gap if r²SCAN gives it over 0.3 eV at its one k-point. The others are averaged in, and the mean is unsound if they are the majority.", "By our own rule, a cell is partly crystallised if its cations' strongest Bragg peak is over half a perfect crystal's. Glassy ones have 0.15 to 0.4 of it, and some lie between.", "The hybrid's gaps of these glasses can miss those of real films by about 2 eV either way. Silica's is 9.9 eV against a measured 8.9 (Afanas'ev and Stesmans, 2000).", "The quick quench leaves defects in some films, such as molecules of water, or silicon with under four anions."], "against_photoemission": "This very pair wasn't compared. In the check's Al₂O₃ on monolayer WS₂, the barrier for holes is 0.32 eV above one group's measured value. This design may miss by another amount.", "this_stack": {"electron_barrier_ev": 1.684, "hole_barrier_ev": 2.679, "r2scan_gap_at_one_k_point_ev": 2.401}, "mean_of_all_stacks": {"electron_barrier_ev": 1.305, "hole_barrier_ev": 3.057, "percent_with_a_gap": 100.0}, "partly_crystallised": false, "strongest_bragg_peak_of_the_cations": 0.188, "closest_pair_across_without_hydrogen": {"atoms": "S–O", "angstrom": 2.81}, "hydrogens_on_no_anion": 0, "quench_ps": 14.1, "structure_from_learned_potential": {"lattice_angstrom": [[10.97, 0.0, 0.0], [-5.485, 9.5, 0.0], [0.0, 0.0, 25.538]], "sites_fractional": [["W", 0.1802, 0.6687, 0.0615], ["S", 0.847, 0.3338, 0.0011], ["S", 0.8469, 0.3334, 0.1222], ["W", 0.3461, 0.0007, 0.0612], ["S", 0.0135, 0.6677, 0.0001], ["S", 0.0135, 0.668, 0.1229], ["W", 0.1814, 0.1676, 0.0609], ["S", 0.8469, 0.8342, 0.9998], ["S", 0.8464, 0.8354, 0.1224], ["W", 0.3481, 0.5019, 0.0612], ["S", 0.0139, 0.167, 0.0003], ["S", 0.0146, 0.1679, 0.1213], ["W", 0.5127, 0.8336, 0.0606], ["S", 0.1818, 0.5032, 0.0005], ["S", 0.1811, 0.5018, 0.1222], ["W", 0.5146, 0.3345, 0.0604], ["S", 0.1798, 0.0005, 0.9999], ["S", 0.1799, 0.002, 0.1225], ["W", 0.6804, 0.6676, 0.0611], ["S", 0.3472, 0.3349, 0.9993], ["S", 0.3488, 0.335, 0.1212], ["W", 0.8458, 1.0, 0.0609], ["S", 0.5141, 0.6673, 0.9997], ["S", 0.5138, 0.6686, 0.1223], ["W", 0.6788, 0.1663, 0.0612], ["S", 0.3463, 0.8343, 0.9997], ["S", 0.3477, 0.8352, 0.1223], ["W", 0.847, 0.5018, 0.0615], ["S", 0.5132, 0.1664, 0.9998], ["S", 0.5131, 0.1681, 0.1223], ["W", 0.0132, 0.8341, 0.0614], ["S", 0.6813, 0.5015, 0.9995], ["S", 0.6796, 0.5008, 0.1223], ["W", 0.0151, 0.3353, 0.0614], ["S", 0.6798, 0.0008, 0.9997], ["S", 0.6786, 0.0001, 0.1215], ["O", 0.83, 0.8407, 0.7256], ["O", 0.5785, 0.8204, 0.7202], ["O", 0.3962, 0.6002, 0.6482], ["O", 0.5951, 0.5194, 0.746], ["O", 0.2836, 0.3428, 0.3182], ["Al", 0.6973, 0.2854, 0.333], ["O", 0.1437, 0.8744, 0.7948], ["Al", 0.7791, 0.9098, 0.7837], ["O", 0.4208, 0.6964, 0.8812], ["O", 0.0975, 0.8176, 0.6858], ["Zn", 0.6305, 0.5572, 0.3099], ["Al", 0.7252, 0.715, 0.5922], ["Al", 0.9134, 0.1351, 0.5198], ["O", 0.1783, 0.5482, 0.4008], ["O", 0.8036, 0.2055, 0.299], ["O", 0.8789, 0.5871, 0.6868], ["Al", 0.7334, 0.4643, 0.6481], ["O", 0.7029, 0.8285, 0.4015], ["Al", 0.0312, 0.4415, 0.8575], ["O", 0.8555, 0.3366, 0.3811], ["O", 0.4163, 0.2605, 0.7713], ["O", 0.3684, 0.8579, 0.3651], ["Zn", 0.1463, 0.624, 0.2769], ["O", 0.184, 0.1302, 0.4422], ["O", 0.3382, 0.1262, 0.5335], ["O", 0.5931, 0.1028, 0.5608], ["O", 0.8202, 0.7254, 0.3208], ["O", 0.6703, 0.656, 0.5308], ["Zn", 0.0533, 0.1956, 0.8432], ["Al", 0.1875, 0.9898, 0.4], ["O", 0.5058, 0.5431, 0.255], ["Al", 0.6831, 0.1146, 0.7743], ["Al", 0.4468, 0.9569, 0.428], ["O", 0.63, 0.3096, 0.6866], ["O", 0.4132, 0.0789, 0.6317], ["O", 0.1293, 0.1465, 0.7422], ["Al", 0.5134, 0.8067, 0.83], ["O", 0.2122, 0.1543, 0.8442], ["O", 0.4018, 0.6247, 0.3496], ["Al", 0.6179, 0.5758, 0.8129], ["Al", 0.4077, 0.0193, 0.5558], ["O", 0.5305, 0.1356, 0.3143], ["Al", 0.5194, 0.6723, 0.4062], ["O", 0.1222, 0.6049, 0.7443], ["Al", 0.3569, 0.0912, 0.2898], ["O", 0.3651, 0.3274, 0.6665], ["O", 0.2514, 0.8541, 0.5799], ["O", 0.8963, 0.8001, 0.6205], ["O", 0.5011, 0.8193, 0.4441], ["O", 0.687, 0.8421, 0.6158], ["O", 0.3411, 0.9381, 0.2628], ["Al", 0.7329, 0.9361, 0.6767], ["Zn", 0.1134, 0.1507, 0.323], ["O", 0.8499, 0.3687, 0.8815], ["Al", 0.9133, 0.7681, 0.6879], ["O", 0.5969, 0.9052, 0.2906], ["O", 0.0456, 0.8228, 0.5152], ["Al", 0.5965, 0.3525, 0.75], ["Al", 0.4017, 0.7291, 0.5012], ["Al", 0.6488, 0.4673, 0.4191], ["Zn", 0.1246, 0.4743, 0.4707], ["Zn", 0.4757, 0.6953, 0.278], ["O", 0.9201, 0.0514, 0.6567], ["O", 0.2086, 0.3401, 0.2144], ["O", 0.4513, 0.4588, 0.847], ["Al", 0.3203, 0.7006, 0.6201], ["Al", 0.7771, 0.0367, 0.2805], ["Al", 0.9928, 0.9874, 0.6106], ["Zn", 0.4839, 0.6122, 0.7198], ["Al", 0.6954, 0.3561, 0.8513], ["O", 0.079, 0.2775, 0.376], ["O", 0.1007, 0.4405, 0.3018], ["O", 0.9998, 0.0536, 0.549], ["Al", 0.1958, 0.7117, 0.3825], ["O", 0.8333, 0.5858, 0.4121], ["Al", 0.5694, 0.1288, 0.6655], ["Al", 0.9861, 0.158, 0.7113], ["Zn", 0.1354, 0.0264, 0.5122], ["O", 0.4296, 0.5877, 0.4735], ["O", 0.9972, 0.8972, 0.3986], ["Al", 0.0682, 0.643, 0.6842], ["Al", 0.6276, 0.9487, 0.5794], ["O", 0.3326, 0.82, 0.6718], ["O", 0.086, 0.3402, 0.8955], ["Zn", 0.3235, 0.2117, 0.5999], ["Al", 0.8821, 0.6129, 0.3435], ["O", 0.1606, 0.7996, 0.4321], ["O", 0.9432, 0.9945, 0.8182], ["O", 0.5251, 0.2547, 0.8732], ["Al", 0.2356, 0.4609, 0.3508], ["O", 0.7306, 0.5204, 0.8323], ["O", 0.8879, 0.0763, 0.4487], ["O", 0.5448, 0.4022, 0.4758], ["O", 0.7947, 0.3947, 0.6024], ["O", 0.7241, 0.9815, 0.5201], ["Al", 0.1897, 0.794, 0.508], ["Zn", 0.9965, 0.3799, 0.6203], ["Al", 0.4469, 0.4805, 0.6278], ["O", 0.1285, 0.62, 0.8515], ["Al", 0.303, 0.2973, 0.7308], ["Al", 0.4456, 0.8667, 0.7253], ["O", 0.5699, 0.5454, 0.3846], ["O", 0.2978, 0.4542, 0.7484], ["Al", 0.5088, 0.513, 0.5131], ["O", 0.4535, 0.7869, 0.5682], ["Al", 0.701, 0.9551, 0.4487], ["O", 0.2183, 0.055, 0.3328], ["O", 0.3799, 0.9133, 0.4963], ["Al", 0.2378, 0.9268, 0.6412], ["O", 0.0369, 0.332, 0.6936], ["O", 0.7932, 0.3254, 0.4916], ["O", 0.6382, 0.5541, 0.6325], ["O", 0.6558, 0.0355, 0.6459], ["O", 0.3687, 0.0627, 0.4183], ["Al", 0.3512, 0.3787, 0.255], ["Al", 0.1319, 0.4457, 0.7466], ["O", 0.5369, 0.0525, 0.7307], ["O", 0.1284, 0.5814, 0.6315], ["Al", 0.0639, 0.1917, 0.4355], ["O", 0.8919, 0.2318, 0.5722], ["Al", 0.3941, 0.2689, 0.8421], ["O", 0.3731, 0.7993, 0.7882], ["O", 0.0641, 0.673, 0.3328], ["O", 0.8214, 0.0261, 0.2169], ["O", 0.213, 0.6435, 0.5099], ["O", 0.6949, 0.2805, 0.7877], ["Zn", 0.9437, 0.7472, 0.453], ["Al", 0.1102, 0.0132, 0.7986], ["Al", 0.467, 0.9471, 0.3078], ["Al", 0.7551, 0.2671, 0.5543], ["O", 0.6227, 0.3048, 0.3968], ["O", 0.6371, 0.0717, 0.4254], ["O", 0.9027, 0.0236, 0.3223], ["O", 0.6554, 0.9812, 0.8194], ["O", 0.3847, 0.231, 0.2446], ["Zn", 0.4039, 0.215, 0.4624], ["Al", 0.9575, 0.3084, 0.3376], ["Al", 0.7332, 0.2572, 0.4319], ["O", 0.6377, 0.7454, 0.8141], ["O", 0.0761, 0.2934, 0.4904], ["Al", 0.183, 0.7374, 0.7993], ["O", 0.3999, 0.412, 0.5657], ["O", 0.8117, 0.0748, 0.7416], ["O", 0.7525, 0.4585, 0.3099], ["O", 0.314, 0.6921, 0.2392], ["O", 0.164, 0.0376, 0.6269], ["Al", 0.852, 0.8687, 0.3609], ["O", 0.0333, 0.3465, 0.8015], ["H", 0.1501, 0.3728, 0.2301], ["H", 0.4171, 0.2204, 0.2106], ["H", 0.3356, 0.7887, 0.2313], ["H", 0.917, 0.0828, 0.2056], ["H", 0.8434, 0.3485, 0.9192], ["H", 0.4084, 0.5075, 0.8642], ["H", 0.324, 0.6751, 0.8843], ["H", 0.0886, 0.3294, 0.9329]]}, "structure_after_r2scan": {"lattice_angstrom": [[10.97, 0.0, 0.0], [-5.485, 9.5, 0.0], [0.0, 0.0, 25.538]], "sites_fractional": [["W", 0.2001, 0.6776, 0.0626], ["S", 0.867, 0.3437, 0.0025], ["S", 0.8669, 0.343, 0.1243], ["W", 0.3668, 0.0104, 0.0623], ["S", 0.0332, 0.6772, 0.0012], ["S", 0.0341, 0.6775, 0.1245], ["W", 0.2008, 0.177, 0.0627], ["S", 0.8666, 0.8434, 0.0012], ["S", 0.8665, 0.8437, 0.1241], ["W", 0.3676, 0.5109, 0.0627], ["S", 0.0336, 0.1755, 0.0019], ["S", 0.0333, 0.1758, 0.124], ["W", 0.533, 0.8435, 0.0618], ["S", 0.2016, 0.5118, 0.0016], ["S", 0.201, 0.5115, 0.1241], ["W", 0.5346, 0.3439, 0.0619], ["S", 0.1999, 0.0101, 0.001], ["S", 0.2006, 0.0105, 0.1243], ["W", 0.7, 0.6768, 0.0627], ["S", 0.367, 0.3439, 0.0007], ["S", 0.3692, 0.3442, 0.1232], ["W", 0.8655, 0.0098, 0.0627], ["S", 0.5341, 0.6765, 0.0009], ["S", 0.5336, 0.678, 0.1242], ["W", 0.699, 0.1756, 0.0627], ["S", 0.3661, 0.8437, 0.0006], ["S", 0.3674, 0.8444, 0.1237], ["W", 0.8672, 0.5112, 0.0631], ["S", 0.5337, 0.1764, 0.0008], ["S", 0.533, 0.1771, 0.1241], ["W", 0.0336, 0.8438, 0.0627], ["S", 0.7014, 0.511, 0.0008], ["S", 0.6997, 0.51, 0.1242], ["W", 0.035, 0.3437, 0.0631], ["S", 0.6999, 0.0103, 0.0005], ["S", 0.6979, 0.009, 0.1235], ["O", 0.8235, 0.8373, 0.7264], ["O", 0.5702, 0.8201, 0.7185], ["O", 0.3815, 0.5971, 0.6435], ["O", 0.5687, 0.5194, 0.7397], ["O", 0.2846, 0.3436, 0.3177], ["Al", 0.6972, 0.2847, 0.3323], ["O", 0.1399, 0.876, 0.7952], ["Al", 0.7748, 0.9067, 0.7843], ["O", 0.4134, 0.6916, 0.8804], ["O", 0.0885, 0.8136, 0.6853], ["Zn", 0.63, 0.5566, 0.31], ["Al", 0.7155, 0.7132, 0.5923], ["Al", 0.9108, 0.1343, 0.5197], ["O", 0.1776, 0.5467, 0.4003], ["O", 0.8033, 0.2043, 0.2964], ["O", 0.8671, 0.584, 0.6869], ["Al", 0.7205, 0.4608, 0.6485], ["O", 0.7013, 0.8276, 0.4011], ["Al", 0.0233, 0.4424, 0.8575], ["O", 0.8516, 0.3293, 0.38], ["O", 0.415, 0.2652, 0.773], ["O", 0.3668, 0.857, 0.3649], ["Zn", 0.143, 0.618, 0.2759], ["O", 0.1818, 0.1289, 0.4417], ["O", 0.3332, 0.1215, 0.5334], ["O", 0.5879, 0.0992, 0.559], ["O", 0.8195, 0.7259, 0.3202], ["O", 0.6599, 0.6565, 0.5305], ["Zn", 0.0471, 0.1962, 0.8436], ["Al", 0.1866, 0.9909, 0.399], ["O", 0.5086, 0.5454, 0.2545], ["Al", 0.6769, 0.1055, 0.7733], ["Al", 0.4439, 0.9548, 0.4278], ["O", 0.6234, 0.3112, 0.6901], ["O", 0.4097, 0.0767, 0.6315], ["O", 0.1277, 0.1483, 0.7427], ["Al", 0.5062, 0.8019, 0.8291], ["O", 0.2058, 0.1555, 0.8452], ["O", 0.4004, 0.6244, 0.3486], ["Al", 0.5951, 0.5692, 0.8063], ["Al", 0.4034, 0.0152, 0.5557], ["O", 0.5308, 0.1346, 0.3147], ["Al", 0.517, 0.6715, 0.4054], ["O", 0.1113, 0.6024, 0.7444], ["Al", 0.3586, 0.0923, 0.2897], ["O", 0.3523, 0.3246, 0.6651], ["O", 0.2484, 0.8468, 0.5806], ["O", 0.8874, 0.7963, 0.6202], ["O", 0.4999, 0.8178, 0.4441], ["O", 0.682, 0.8431, 0.6161], ["O", 0.3434, 0.9399, 0.2622], ["Al", 0.7274, 0.9378, 0.6768], ["Zn", 0.1149, 0.1525, 0.3225], ["O", 0.844, 0.3848, 0.8823], ["Al", 0.905, 0.7661, 0.6877], ["O", 0.5969, 0.9052, 0.2902], ["O", 0.0431, 0.8196, 0.5151], ["Al", 0.6004, 0.3644, 0.7539], ["Al", 0.4011, 0.7292, 0.5013], ["Al", 0.6466, 0.4658, 0.4188], ["Zn", 0.1341, 0.474, 0.4707], ["Zn", 0.4756, 0.696, 0.277], ["O", 0.9169, 0.0482, 0.6567], ["O", 0.2155, 0.3431, 0.2129], ["O", 0.4439, 0.4589, 0.8477], ["Al", 0.307, 0.7033, 0.6162], ["Al", 0.7781, 0.0354, 0.2801], ["Al", 0.9875, 0.9835, 0.61], ["Zn", 0.4666, 0.614, 0.7143], ["Al", 0.6823, 0.3414, 0.8497], ["O", 0.0786, 0.2766, 0.3756], ["O", 0.0988, 0.4365, 0.3012], ["O", 0.996, 0.0511, 0.5487], ["Al", 0.1942, 0.7095, 0.3817], ["O", 0.831, 0.5841, 0.4109], ["Al", 0.5661, 0.1321, 0.6667], ["Al", 0.9829, 0.1554, 0.711], ["Zn", 0.1312, 0.0233, 0.5116], ["O", 0.421, 0.5827, 0.4723], ["O", 0.9969, 0.8949, 0.398], ["Al", 0.056, 0.6382, 0.6839], ["Al", 0.6253, 0.9506, 0.5792], ["O", 0.323, 0.8169, 0.6715], ["O", 0.0688, 0.3363, 0.8967], ["Zn", 0.3179, 0.2072, 0.5999], ["Al", 0.8815, 0.6129, 0.3424], ["O", 0.1574, 0.7938, 0.4322], ["O", 0.939, 0.9957, 0.8184], ["O", 0.5172, 0.2543, 0.8764], ["Al", 0.2346, 0.4603, 0.3501], ["O", 0.6922, 0.4833, 0.8135], ["O", 0.8859, 0.0751, 0.4482], ["O", 0.5417, 0.401, 0.4755], ["O", 0.7769, 0.385, 0.6033], ["O", 0.7226, 0.9817, 0.5198], ["Al", 0.1859, 0.7894, 0.5074], ["Zn", 0.9888, 0.3764, 0.6207], ["Al", 0.4346, 0.4768, 0.6258], ["O", 0.1234, 0.6207, 0.8514], ["Al", 0.3032, 0.3024, 0.7312], ["Al", 0.437, 0.8645, 0.7243], ["O", 0.5684, 0.545, 0.3846], ["O", 0.2874, 0.4543, 0.7478], ["Al", 0.5019, 0.51, 0.5123], ["O", 0.4523, 0.7904, 0.5675], ["Al", 0.6991, 0.9538, 0.4486], ["O", 0.218, 0.0549, 0.3319], ["O", 0.3745, 0.9099, 0.4957], ["Al", 0.2334, 0.9229, 0.6419], ["O", 0.027, 0.3282, 0.694], ["O", 0.7871, 0.3239, 0.4913], ["O", 0.6266, 0.5505, 0.6309], ["O", 0.6541, 0.0406, 0.6455], ["O", 0.3657, 0.0606, 0.4183], ["Al", 0.3544, 0.3809, 0.2548], ["Al", 0.1211, 0.4432, 0.7466], ["O", 0.5303, 0.0488, 0.7303], ["O", 0.1155, 0.5781, 0.631], ["Al", 0.0615, 0.1904, 0.4351], ["O", 0.887, 0.2313, 0.5716], ["Al", 0.3877, 0.2685, 0.8434], ["O", 0.366, 0.7963, 0.7875], ["O", 0.0633, 0.6711, 0.3319], ["O", 0.8358, 0.0247, 0.2182], ["O", 0.2124, 0.6407, 0.5116], ["O", 0.6898, 0.2657, 0.7894], ["Zn", 0.945, 0.7444, 0.4517], ["Al", 0.1065, 0.0154, 0.7987], ["Al", 0.4673, 0.947, 0.3079], ["Al", 0.7483, 0.2643, 0.554], ["O", 0.6216, 0.3045, 0.3962], ["O", 0.634, 0.0699, 0.4254], ["O", 0.9033, 0.0238, 0.3228], ["O", 0.65, 0.9743, 0.8189], ["O", 0.3922, 0.2361, 0.2459], ["Zn", 0.4013, 0.213, 0.4625], ["Al", 0.9552, 0.3039, 0.3364], ["Al", 0.7306, 0.2554, 0.4314], ["O", 0.6324, 0.7419, 0.8141], ["O", 0.0742, 0.2909, 0.4903], ["Al", 0.1769, 0.7373, 0.7989], ["O", 0.3916, 0.406, 0.5639], ["O", 0.806, 0.0687, 0.7406], ["O", 0.7518, 0.4579, 0.3092], ["O", 0.3127, 0.6937, 0.2392], ["O", 0.1585, 0.0311, 0.6259], ["Al", 0.8513, 0.8682, 0.361], ["O", 0.0243, 0.3457, 0.8021], ["H", 0.1471, 0.3633, 0.2283], ["H", 0.4393, 0.2347, 0.2141], ["H", 0.3326, 0.7909, 0.2333], ["H", 0.8994, 0.9887, 0.2172], ["H", 0.8397, 0.3661, 0.92], ["H", 0.4051, 0.5101, 0.8662], ["H", 0.3171, 0.6722, 0.8834], ["H", 0.0761, 0.3271, 0.9338]]}, "definitions": "The barrier for holes is the channel's valence edge less the insulator's, and that for electrons is the insulator's conduction edge less the channel's. By our own rule, the glass's valence edge passes over one filled level for every 20 anions, which in oxides usually puts it 0.2 to 0.7 eV under the highest, and with nitrogen can put it further. Its conduction edge passes over up to as many empty levels that are spread over fewer than ten atoms.", "run_times": ["r²SCAN and HSE06 on the channel in our DFT code, 2 runs (3 to 12 atoms): 22 to 28 s each on 16 vCPUs (AMD EPYC, Intel Xeon).", "melt, quench and vibrations of the glass with PET-MAD, 6 runs (132 atoms): 2,350 to 3,470 s each on 4 vCPUs (AMD EPYC).", "r²SCAN relaxation of the glass in our DFT code, 6 runs (132 atoms): 108 to 522 s each on 16 vCPUs (AMD EPYC, Intel Xeon).", "levels of the glass in our DFT code, once with HSE06 and twice with dielectric-dependent PBE0, 6 runs (132 atoms): 245 to 534 s each on 16 vCPUs (AMD EPYC, Intel Xeon).", "melt and quench of the film with PET-MAD, 16 runs (156 atoms): 2,107 to 2,993 s each on 4 vCPUs (AMD EPYC).", "relaxation of the sheet on the film with PET-MAD and D3, 16 runs (192 atoms): 374 to 849 s each on 4 vCPUs (AMD EPYC).", "r²SCAN+rVV10 relaxation of the stack in our DFT code, 16 runs (192 atoms): 47 to 209 s each on 16 vCPUs (AMD EPYC, Intel Xeon)."]}